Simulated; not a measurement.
{"formula": "Cs2SiTe2S", "space_group": "C2/m", "property": "band gap under pressure", "method": {"name": "r²SCAN+rVV10, from cells of slightly less and more volume with the shape and atoms relaxed, at 0 K", "program": "dft", "known_error": "In our tests of r²SCAN on nine mostly stiff crystals without moments, the gap's dE/d ln V was on average 1.0 eV from the measured one and its dE/dP 7 meV per GPa, though a soft crystal's error per GPa can be many times that."}, "notes": ["The slopes leave out spin–orbit coupling, which can change them.", "The remaining notes are on the crystal's structure and ground state.", "The gap in r²SCAN+rVV10 is typically 20 to 30% too narrow, by our tests.", "With spin–orbit coupling a gap in r²SCAN+rVV10 is usually too narrow, so it needn't be nearer the real one than the gap without."], "caution": "Some of these results are doubtful; see the notes after them.", "structure": {"cell": {"a": 14.956, "b": 7.602, "c": 10.806, "beta": 127.55}, "sites": [["Cs", "4i", 0.0794, 0, 0.3371], ["Cs", "4i", 0.2755, 0, 0.1712], ["Si", "4i", 0.397, 0, 0.8333], ["Te", "4i", 0.2069, 0, 0.7638], ["Te", "4i", 0.4046, 0, 0.6128], ["S", "4g", 0, 0.2864, 0]], "relaxed_in": "r²SCAN+rVV10", "starting_structure": "a calculated one from the Open Quantum Materials Database"}, "values": {"gap_slope_with_pressure_meV_per_GPa": -32.2, "gap_slope_with_log_volume_eV": 0.37, "least_direct_gap_slope_with_log_volume_eV": 0.37, "hydrostatic_bulk_modulus_GPa": 11.4}, "ground_state": {"method": "r²SCAN+rVV10", "program": "dft", "energy_above_hull_meV_per_atom": 0, "band_gap_eV": 2.32, "band_gap_with_spin_orbit_eV": 2.21, "magnetic_order": "none"}, "notes_on_the_results": {"notes": ["With 2% less and more volume (steps of 0.02 in ln V), and the shape and atoms relaxed, the pressure changes by +0.24 and −0.22 GPa, which is a bulk modulus of 11.4 GPa. Each 1% of volume changes a by 0.46%, b by 0.31% and c by 0.35%, and the angles too.", "The r²SCAN+rVV10 gap changes by −7 meV when squeezed and by +8 meV when stretched, so dE/d ln V is 0.37 eV and dE/dP is −32.2 meV per GPa.", "The gap stays direct, so the least direct gap has nearly the same slope.", "A slope of under 1 eV in the volume is within the method's error, so even its sign is unsure."]}, "run_times": {"this_property": ["r²SCAN+rVV10 relaxation in a fixed cell, 7 runs (12 atoms, 96 k-points): from 11 s (1 step) to 55 s (5 steps) on 16 vCPUs (Intel Xeon), summing to 3.4 min.", "r²SCAN+rVV10 single point with band energies, 3 runs (12 atoms, 24 k-points, bands at 49 k-points): 6 to 15 s each on 16 vCPUs, summing to 34 s.", "Together these used 64 vCPU-minutes."]}}